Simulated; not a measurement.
{"formula": "KN3O4", "space_group": "P2_1/c", "property": "relaxed structure and formation energy", "method": {"name": "r²SCAN", "program": "dft", "known_error": "On oxides and halides in our tests, it missed measured formation enthalpies by 0.07 eV per atom and volumes by 1% on average. Its competing phases and elements may have used any of our builds. Put on one zero, their energies agreed within 0.13 meV per atom in nine of ten, but about one magnetic run in fifty ended in another state."}, "notes": ["A learned potential took the relaxation's first steps, and DFT finished it. No distortion of lower symmetry was looked for, except any that an order of spins or orbitals brings, so the crystal may be unstable against one.", "The hull is built from a list of measured and predicted phases of these elements, in the same method. Most of those were relaxed by a learned potential and then loosely by DFT, which in a few left the potential's cell as it was.", "A label such as N1 counts that element's sites, in the structure's order.", "The formation energy is relative to bcc K, N₂ molecules and O₂ molecules.", "Our list of phases has no other structure of this formula, so none was compared.", "The gap in r²SCAN is typically 20 to 30% too narrow, by our tests."], "values": {"formation_energy_eV_per_atom": -0.447, "energy_above_hull_meV_per_atom": 251, "cohesive_energy_eV_per_atom": 3.77, "band_gap_eV": 3.36, "gap_is_direct": false, "least_direct_gap_eV": 3.38, "density_g_per_cm3": 2.24, "volume_Å3_per_atom": 13.42, "magnetic_order": "none", "dimensions_of_bonding": 3, "is_polar": false, "nearest_neighbours_Å": {"N–O": 1.23, "N–N": 1.35, "K–O": 2.81}, "neighbours": {"K": "9 O at 2.81 to 3.10 Å and 3 N (1 at 3.08, 1 at 3.23 and 1 at 3.32 Å) [3 more N at 3.44 to 3.53 Å]", "N1": "2 N at 1.35 and 1.38 Å (115° apart) and 2 K at 3.08 and 3.32 Å", "N2 and N3": "2 O at 1.23 to 1.24 Å and 1 N at 1.35 to 1.38 Å", "O1, O3 and O4": "1 N at 1.23 to 1.24 Å and 2 K at 2.82 to 3.10 Å", "O2": "1 N at 1.24 Å and 3 K (1 at 2.81, 1 at 2.90 and 1 at 3.02 Å)"}, "shortest_distances_of_other_pairs_Å": {"K–K": 4.0}, "lowest_mixture_of_other_formulas": [{"formula": "KNO3", "space_group": "Pnma", "share_of_atoms": 0.625, "formation_energy_eV_per_atom": -1.059, "structure_is_from": "the Materials Project"}, {"formula": "N2", "space_group": "Pa-3", "share_of_atoms": 0.188, "formation_energy_eV_per_atom": -0.016, "structure_is_from": "the Materials Project"}, {"formula": "N2O4", "space_group": "Im-3", "share_of_atoms": 0.188, "formation_energy_eV_per_atom": -0.176, "structure_is_from": "the Materials Project"}], "energy_above_that_mixture_meV_per_atom": 251}, "measured": ["Measured at 200 K: a = 6.603 Å, b = 9.169 Å, c = 9.066 Å and β = 128.38° (Hardie et al., Acta Crystallographica B, 2001; COD 2103603). The relaxed volume is 0.2% smaller. In the measured cell, the relaxed fractional coordinates put every atom within 0.05 Å of its measured place.", "Measured: density 2.201 g/cm³.", "Measured: density 2.171 g/cm³.", "Measured: formation enthalpy -264.18 kJ/mol.", "Measured: formation enthalpy -250 kJ/mol."], "structure": {"cell": {"a": 6.629, "b": 9.067, "c": 9.146, "beta": 128.62}, "sites": [["K", "4e", 0.0239, 0.1544, 0.1664], ["N", "4e", 0.353, 0.1241, 0.5946], ["N", "4e", 0.3802, 0.0401, 0.7315], ["N", "4e", 0.4235, 0.6596, 0.8723], ["O", "4e", 0.1842, 0.0411, 0.7194], ["O", "4e", 0.2081, 0.6603, 0.7162], ["O", "4e", 0.4294, 0.036, 0.1559], ["O", "4e", 0.455, 0.7018, 0.0145]], "relaxed_in": "r²SCAN", "before_relaxation": {"source": "a measured one from the Crystallography Open Database", "space_group": "P2_1/c", "cell": {"a": 6.603, "b": 9.169, "c": 9.066, "beta": 128.38}, "sites": [["K", "4e", 0.0286, 0.1574, 0.1693], ["N", "4e", 0.3524, 0.1234, 0.5937], ["N", "4e", 0.3806, 0.0378, 0.7316], ["N", "4e", 0.4214, 0.659, 0.8703], ["O", "4e", 0.185, 0.0385, 0.7208], ["O", "4e", 0.2057, 0.6558, 0.7144], ["O", "4e", 0.4295, 0.0381, 0.1565], ["O", "4e", 0.4506, 0.7051, 0.0113]]}}, "notes_on_the_results": {"notes": ["The relaxed crystal is itself among the listed phases, one from the Materials Project, and the Materials Project or the COD lists a sample in its space group.", "No moments survive from a start with parallel spins.", "The band gap is indirect, from Γ to a point near k = (0.13, 0.06, −0.47). The least direct gap lies at a point near k = (0.06, 0.06, −0.39). Here k is in the reciprocal axes of the conventional cell."]}, "run_times": {"relaxation_and_ground_state": ["The learned potential PET-MAD, first guess at the structure, which DFT may not use (32 atoms): 15 s on 4 vCPUs (AMD EPYC).", "r²SCAN single point, 2 runs (32 atoms): 6 s (24 k-points, spin-polarised) and 14 s (90 k-points) on 16 vCPUs (AMD EPYC).", "r²SCAN relaxation (32 atoms, 24 k-points, 8 steps): 18 s on 16 vCPUs (AMD EPYC).", "r²SCAN single point with band energies, 3 runs (32 atoms, 24 k-points): from 6 s (bands at 37 k-points) to 15 s (bands at 81 k-points) on 16 vCPUs (AMD EPYC), summing to 28 s.", "Together these used 19 vCPU-minutes."]}}